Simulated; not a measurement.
{"material": "amorphous SiTiO₄ on GaN", "family": "amorphous insulators on GaN and silicon carbide", "design": {"channel": "GaN", "host": "Si", "guest": "Ti", "share": 0.5, "nitrogen": 0}, "what": "one cell of amorphous SiTiO₄", "formula": "Ti18O72Si18", "method": "Quenched from the melt with the learned potential PET-MAD, which also gave the vibrations, and relaxed with its cell in r²SCAN (our DFT code). The gap with vibrations is from one snapshot, so its difference from the gap at rest is noisy. A gap is at Γ. It passes over one filled level for every 20 anions, and up to as many empty ones that are spread over fewer than ten atoms. The optical permittivity is from r²SCAN in VASP.", "check_against_measurements": {"summary": "Barriers for holes were compared with 18 photoemission values from three groups, mostly of simple oxides on GaN. A change of insulator within one group's values was 0.63 eV off, against 1.03 eV for predicting no change, but among the metal oxides alone it was hardly better than predicting no change. Barriers for electrons failed the same check (1.6 eV off, no better than no change), and oxynitrides, the interface's own dipole and the other properties are unchecked.", "properties": {"barrier for holes": {"bar": "missed, with an error in a change of 0.63 eV, where 0.5 was allowed and predicting no change gives 1.03", "least_change_taken_as_resolved": "0.65 eV"}}, "failed": {"barrier for electrons": "an error in a change of 1.63 eV, against a bar of 0.50 and 1.60 for predicting no change"}}, "known_limit": "Against 12 measured cases on GaN and SiC, ten of this method's conduction edges were within about 0.8 eV, as often high as low. MgO's was about 3 eV too low, and that of an oxide of Al and Ti 1.5 eV too high. So a change in the barrier for electrons between insulators was no better than predicting none.", "caveats": ["By our own rule, a cell is partly crystallised if its cations' strongest Bragg peak is over half a perfect crystal's. Glassy ones have 0.15 to 0.4 of it, and some lie between.", "The hybrid's gaps of these glasses can miss those of real films by about 2 eV either way. Silica's is 9.9 eV against a measured 8.9 (Afanas'ev and Stesmans, 2000), and MgO's barriers on GaN are 2.3 eV for holes and 0.1 for electrons, against a measured 1.2 and 2.8 (Supardan and colleagues, 2019)."], "quench_ps": 13.8, "partly_crystallised": false, "density_g_cm3": 2.407, "optical_permittivity_zz": 2.883, "gap_ev": {"r2scan": 3.877, "hse06": 5.053, "dielectric_dependent_pbe0": 6.827, "dielectric_dependent_pbe0_with_vibrations": 6.41}, "cations": {"Si": {"anions_around": 4.0, "median_bond_angstrom": 1.619}, "Ti": {"anions_around": 4.556, "median_bond_angstrom": 1.829}}, "largest_force_left_ev_angstrom": 0.017, "structure_from_learned_potential": {"lattice_angstrom": [[12.063, 0.0, 0.0], [0.0, 12.063, 0.0], [0.0, 0.0, 12.063]], "sites_fractional": [["Ti", 0.3511, 0.0487, 0.5432], ["O", 0.7005, 0.0807, 0.9366], ["O", 0.2456, 0.2174, 0.0082], ["Ti", 0.9937, 0.8678, 0.3021], ["Si", 0.3367, 0.9034, 0.996], ["Ti", 0.5857, 0.4234, 0.6588], ["O", 0.9096, 0.2666, 0.29], ["Ti", 0.9974, 0.7234, 0.0457], ["Si", 0.2273, 0.5751, 0.0819], ["O", 0.6618, 0.9702, 0.5476], ["Si", 0.7873, 0.5638, 0.1246], ["O", 0.974, 0.7231, 0.8936], ["O", 0.3428, 0.8949, 0.507], ["Si", 0.9797, 0.4111, 0.8175], ["Si", 0.8055, 0.0619, 0.0159], ["Si", 0.653, 0.0143, 0.8294], ["Ti", 0.0545, 0.6622, 0.7864], ["O", 0.6779, 0.2724, 0.1951], ["Si", 0.4531, 0.6912, 0.0373], ["O", 0.7123, 0.3711, 0.5936], ["O", 0.5971, 0.7228, 0.6803], ["O", 0.7498, 0.7068, 0.8095], ["O", 0.6991, 0.0159, 0.3116], ["Ti", 0.0178, 0.1463, 0.1881], ["O", 0.0752, 0.2703, 0.4778], ["O", 0.9248, 0.0281, 0.2557], ["Si", 0.3664, 0.1647, 0.9823], ["O", 0.0632, 0.5179, 0.8148], ["O", 0.5237, 0.8481, 0.3858], ["O", 0.6498, 0.3475, 0.9749], ["O", 0.8397, 0.4393, 0.1334], ["O", 0.7532, 0.9841, 0.7455], ["O", 0.8512, 0.1723, 0.082], ["O", 0.843, 0.8459, 0.2785], ["Ti", 0.8221, 0.2957, 0.1694], ["O", 0.1057, 0.9697, 0.8724], ["O", 0.5256, 0.5553, 0.3494], ["O", 0.528, 0.4462, 0.1598], ["O", 0.0369, 0.2852, 0.1181], ["Si", 0.7327, 0.7016, 0.6733], ["O", 0.5134, 0.6608, 0.1529], ["O", 0.8777, 0.9968, 0.5709], ["O", 0.3406, 0.6189, 0.0261], ["O", 0.9377, 0.3932, 0.6904], ["Ti", 0.2055, 0.8287, 0.2228], ["O", 0.2353, 0.6033, 0.2146], ["O", 0.063, 0.7541, 0.2316], ["O", 0.1183, 0.1676, 0.2967], ["O", 0.7747, 0.5892, 0.615], ["Si", 0.7675, 0.9393, 0.6207], ["O", 0.7698, 0.973, 0.1096], ["O", 0.8849, 0.6533, 0.1168], ["Si", 0.0, 0.957, 0.5418], ["O", 0.2383, 0.878, 0.0853], ["O", 0.5963, 0.8965, 0.8627], ["Ti", 0.999, 0.3563, 0.3831], ["O", 0.0707, 0.9004, 0.6402], ["O", 0.1517, 0.6637, 0.4642], ["O", 0.0036, 0.8446, 0.4599], ["O", 0.4362, 0.8241, 0.0398], ["O", 0.7, 0.5767, 0.2258], ["O", 0.0529, 0.3192, 0.8817], ["Si", 0.8002, 0.9678, 0.2403], ["O", 0.0044, 0.8721, 0.0552], ["O", 0.0552, 0.0567, 0.4777], ["O", 0.1711, 0.7431, 0.7179], ["O", 0.5204, 0.3089, 0.7232], ["O", 0.1276, 0.6501, 0.032], ["Ti", 0.7184, 0.4637, 0.9063], ["Ti", 0.201, 0.5628, 0.3586], ["Ti", 0.1351, 0.3173, 0.0115], ["Ti", 0.5697, 0.317, 0.0977], ["O", 0.3919, 0.1925, 0.8541], ["O", 0.4121, 0.6875, 0.4815], ["Si", 0.1305, 0.1556, 0.4307], ["Ti", 0.0916, 0.7477, 0.5743], ["O", 0.9017, 0.438, 0.4593], ["Si", 0.0291, 0.9821, 0.98], ["O", 0.8641, 0.4348, 0.8833], ["Si", 0.5659, 0.56, 0.223], ["O", 0.3712, 0.0327, 0.004], ["O", 0.5687, 0.0975, 0.7715], ["O", 0.0737, 0.0701, 0.0732], ["Si", 0.4716, 0.1857, 0.7472], ["O", 0.2014, 0.4477, 0.051], ["O", 0.4109, 0.15, 0.6362], ["Si", 0.3999, 0.8083, 0.423], ["O", 0.4975, 0.4971, 0.5592], ["O", 0.7158, 0.5702, 0.0104], ["O", 0.9922, 0.6657, 0.6461], ["O", 0.2548, 0.1343, 0.467], ["O", 0.3216, 0.7966, 0.3126], ["O", 0.475, 0.0627, 0.4442], ["O", 0.3243, 0.5025, 0.4177], ["Ti", 0.8372, 0.4526, 0.5934], ["O", 0.6407, 0.4933, 0.7818], ["O", 0.1323, 0.9387, 0.2858], ["O", 0.0985, 0.4575, 0.3346], ["Ti", 0.1982, 0.9084, 0.7653], ["Ti", 0.5904, 0.9792, 0.4156], ["Si", 0.4423, 0.5599, 0.4546], ["O", 0.3036, 0.8695, 0.871], ["O", 0.458, 0.224, 0.0622], ["O", 0.7917, 0.8067, 0.6151], ["O", 0.9073, 0.0227, 0.9393], ["O", 0.2666, 0.9987, 0.6797], ["O", 0.5243, 0.6661, 0.9261], ["Ti", 0.605, 0.7496, 0.8308]]}, "structure_after_r2scan": {"lattice_angstrom": [[12.318, -0.07, -0.024], [-0.07, 12.121, 0.033], [-0.024, 0.033, 11.642]], "sites_fractional": [["Ti", 0.3502, 0.0519, 0.5454], ["O", 0.7039, 0.0921, 0.9258], ["O", 0.2533, 0.2253, 0.0025], ["Ti", 0.9909, 0.8663, 0.2874], ["Si", 0.3353, 0.9058, 0.9974], ["Ti", 0.589, 0.416, 0.6501], ["O", 0.9168, 0.2645, 0.2905], ["Ti", 0.9937, 0.7294, 0.0474], ["Si", 0.2202, 0.5879, 0.0613], ["O", 0.6648, 0.9475, 0.5435], ["Si", 0.7837, 0.5627, 0.1233], ["O", 0.9659, 0.739, 0.8909], ["O", 0.3439, 0.8997, 0.5081], ["Si", 0.9654, 0.4001, 0.8236], ["Si", 0.8055, 0.0731, 0.0104], ["Si", 0.6606, 0.0135, 0.8215], ["Ti", 0.0574, 0.6608, 0.8098], ["O", 0.6758, 0.2667, 0.2176], ["Si", 0.4495, 0.695, 0.0305], ["O", 0.7105, 0.3773, 0.5717], ["O", 0.6141, 0.723, 0.6759], ["O", 0.7572, 0.7023, 0.8162], ["O", 0.7019, 0.0185, 0.315], ["Ti", 0.0162, 0.1538, 0.1867], ["O", 0.0817, 0.2698, 0.4805], ["O", 0.9246, 0.0309, 0.255], ["Si", 0.3709, 0.1664, 0.9995], ["O", 0.0275, 0.5185, 0.8375], ["O", 0.5137, 0.8542, 0.3747], ["O", 0.6369, 0.3343, 0.9905], ["O", 0.8313, 0.4398, 0.1496], ["O", 0.7615, 0.99, 0.7373], ["O", 0.8508, 0.1833, 0.0798], ["O", 0.8408, 0.8487, 0.2717], ["Ti", 0.8136, 0.2949, 0.1812], ["O", 0.0985, 0.9619, 0.8739], ["O", 0.5338, 0.5727, 0.3599], ["O", 0.5328, 0.4475, 0.176], ["O", 0.0503, 0.2915, 0.1187], ["Si", 0.7465, 0.7002, 0.6749], ["O", 0.5034, 0.6591, 0.1514], ["O", 0.8789, 0.9948, 0.5525], ["O", 0.3356, 0.6288, 0.0105], ["O", 0.9273, 0.3891, 0.69], ["Ti", 0.2026, 0.8127, 0.2225], ["O", 0.2194, 0.6223, 0.1977], ["O", 0.0542, 0.7468, 0.2187], ["O", 0.1183, 0.1633, 0.2958], ["O", 0.7859, 0.5894, 0.6133], ["Si", 0.7759, 0.9346, 0.613], ["O", 0.7676, 0.9843, 0.1061], ["O", 0.8827, 0.649, 0.1072], ["Si", 0.0007, 0.9525, 0.5361], ["O", 0.2373, 0.8648, 0.0826], ["O", 0.6147, 0.8944, 0.8651], ["Ti", 0.0105, 0.3576, 0.381], ["O", 0.0575, 0.8913, 0.6443], ["O", 0.1491, 0.6627, 0.4626], ["O", 0.0047, 0.8434, 0.4503], ["O", 0.4356, 0.8276, 0.0352], ["O", 0.6969, 0.5916, 0.222], ["O", 0.0525, 0.314, 0.8756], ["Si", 0.8008, 0.9727, 0.2406], ["O", 0.9919, 0.8792, 0.0635], ["O", 0.068, 0.0539, 0.4869], ["O", 0.17, 0.7429, 0.7242], ["O", 0.5373, 0.2939, 0.7154], ["O", 0.1238, 0.6591, 0.9967], ["Ti", 0.7114, 0.4402, 0.9093], ["Ti", 0.2036, 0.5719, 0.3532], ["Ti", 0.1412, 0.3211, 0.0045], ["Ti", 0.5644, 0.3127, 0.1225], ["O", 0.425, 0.1926, 0.8764], ["O", 0.4187, 0.6957, 0.4983], ["Si", 0.136, 0.1552, 0.4341], ["Ti", 0.0878, 0.7423, 0.5821], ["O", 0.9123, 0.44, 0.4517], ["Si", 0.0212, 0.9854, 0.9797], ["O", 0.8508, 0.3967, 0.8937], ["Si", 0.5664, 0.5685, 0.2271], ["O", 0.3628, 0.0345, 0.0212], ["O", 0.5677, 0.0806, 0.7566], ["O", 0.0703, 0.0757, 0.0691], ["Si", 0.4796, 0.1778, 0.7524], ["O", 0.1978, 0.459, 0.0364], ["O", 0.3945, 0.1496, 0.6541], ["Si", 0.3983, 0.8098, 0.4268], ["O", 0.4909, 0.4963, 0.5658], ["O", 0.716, 0.5563, 0.0036], ["O", 0.9981, 0.6565, 0.6578], ["O", 0.2617, 0.1395, 0.4606], ["O", 0.314, 0.7809, 0.3212], ["O", 0.4829, 0.0658, 0.4584], ["O", 0.33, 0.5197, 0.4082], ["Ti", 0.8373, 0.452, 0.5849], ["O", 0.6462, 0.4822, 0.7771], ["O", 0.1318, 0.9268, 0.28], ["O", 0.1114, 0.4574, 0.3319], ["Ti", 0.1915, 0.908, 0.7633], ["Ti", 0.5886, 0.9783, 0.4148], ["Si", 0.4441, 0.5704, 0.461], ["O", 0.3046, 0.883, 0.8653], ["O", 0.4498, 0.2208, 0.0978], ["O", 0.8091, 0.8052, 0.6194], ["O", 0.9052, 0.0305, 0.9341], ["O", 0.2469, 0.0013, 0.669], ["O", 0.5257, 0.6666, 0.9221], ["Ti", 0.6166, 0.7478, 0.8316]]}, "run_times": ["r²SCAN and HSE06 on the channel's crystal in our DFT code (4 atoms): 11 s on 16 vCPUs (Intel Xeon).", "melt, quench and vibrations of the glass with PET-MAD, 6 runs (108 atoms): 1,523 to 1,794 s each on 4 vCPUs (AMD EPYC).", "r²SCAN relaxation of the glass in our DFT code, 6 runs (108 atoms): 120 to 545 s each on 16 vCPUs (AMD EPYC, Intel Xeon).", "levels of the glass in our DFT code, once with HSE06 and twice with dielectric-dependent PBE0, 6 runs (108 atoms): 301 to 599 s each on 16 vCPUs (AMD EPYC, Intel Xeon).", "melt and quench of the insulator on the channel with PET-MAD, 10 runs (291 atoms): 601 to 1,738 s each on 16 vCPUs (AMD EPYC, Intel Xeon).", "r²SCAN relaxation of the stack in our DFT code, 10 runs (381 atoms): 398 to 721 s each on 16 vCPUs (AMD EPYC, Intel Xeon)."]}